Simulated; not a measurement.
{"formula": "ZnAuTe2", "space_group": "I-42d", "property": "plasma frequency and Fermi velocity", "method": {"name": "r²SCAN+rVV10", "program": "The DFT code and BoltzTraP2 26.3.1", "known_error": "In our tests on 28 metals, its plasma frequencies missed the measured ones by 13% in the median and were mostly too high, most of all in the magnets Fe and FeSn, at 1.7 and 2.6 times the measured."}, "notes": ["BoltzTraP2 interpolated the bands from 288 irreducible k-points. The sums over the Fermi surface are at 300 K, without spin–orbit coupling. The plasma frequency is Drude's, unscreened. All electrons are taken to have one mean free path λ, which isn't calculated. Correlations that make electrons heavier are left out."], "values": {"plasma_frequency_eV": 3.54, "rms_fermi_velocity_1e5_m_per_s": 4.36, "resistivity_times_mean_free_path_1e-16_ohm_m2": 20.0, "lowest_plasma_frequency_eV": 3.46, "highest_plasma_frequency_eV": 3.7, "resistivity_times_mean_free_path_along_best_axis_1e-16_ohm_m2": 19.8, "resistivity_times_mean_free_path_along_worst_axis_1e-16_ohm_m2": 20.4}, "structure": {"cell": {"a": 6.163, "c": 12.099}, "sites": [["Zn", "4a", 0, 0, 0], ["Au", "4b", 0, 0, 0.5], ["Te", "8d", 0.241, 0.25, 0.125]], "relaxed_in": "r²SCAN+rVV10", "starting_structure": "a calculated one from the Alexandria database"}, "ground_state": {"method": "r²SCAN+rVV10", "program": "dft", "energy_above_hull_meV_per_atom": 132, "magnetic_order": "none"}, "notes_on_the_results": {"notes": ["The plasma frequency is 3.46 eV in the ab plane and 3.70 along c, with a root mean square of 3.54. On their own k-mesh, these sums have 0.73 states per eV and atom at the Fermi level.", "The resistivity times λ is 19.8 × 10⁻¹⁶ Ω m² in the ab plane and 20.4 along c, with a harmonic mean of 20.0."]}, "run_times": {"this_property": ["r²SCAN+rVV10 single point with band energies (8 atoms, 200 k-points, bands at 46 k-points): 32 s on 4 vCPUs (Intel Xeon).", "r²SCAN+rVV10 single point with band energies, 4 runs (8 atoms, 200 k-points): from 15 s (bands at 100 k-points) to 57 s (bands at 320 k-points) on 16 vCPUs, summing to 2.1 min.", "BoltzTraP2, band interpolation and Boltzmann transport, 3 runs (8 atoms, 4 bands): from 5 s (288 irreducible k-points) to 10 s (100 irreducible k-points) on 4 vCPUs (Intel Xeon), summing to 25 s.", "Together these used 37 vCPU-minutes."]}}